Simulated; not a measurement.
{"formula": "BaGeP2", "space_group": "I-42d", "property": "lattice thermal conductivity", "of": {"temperature_K": 300}, "method": {"name": "the phonons' Boltzmann equation with three-phonon, four-phonon and isotope scattering, and wave-like tunnelling between branches, on forces from r²SCAN+rVV10", "program": "The DFT code, phono3py 4.13 and FourPhonon 1.3, with our own scripts for the force constants", "known_error": "In our test of r²SCAN near 300 K on 44 crystals that are bonded in three dimensions, it lay typically 13% above single crystals' measured values and 50% above polycrystals', and one in ten was off by a factor of 2."}, "notes": ["The crystal is taken as perfectly ordered, and any mixing of its elements on one kind of site, as in a solid solution, would usually lower the conductivity, and greatly if their masses differ widely.", "The conductivity is a mean over directions, for the perfect lattice as it is at 0 K, whether or not that survives to this temperature.", "The force constants were fitted to the forces in 140 randomly displaced supercells, with Born charges found by perturbation theory with r²SCAN.", "The strongest bonds set the cubic forces' share, which says little of a loosely held atom.", "The carriers' medians are weighted by the heat that each mode carries, and that of the free path needn't be the product of the other two. These medians follow whichever modes still carry the heat, so more scattering can raise them.", "Branches are counted from the lowest at each wavevector.", "The phonons' mesh has 1,458 wavevectors, and a listed mode's share of the heat is that of all its equivalent wavevectors together. The modes nearest Γ also stand for the longer waves that the mesh misses, so their shares, and those of the lowest frequencies, depend on the mesh.", "Tunnelling between branches is in the conductivity, and is left out of the shares of the heat and of the medians.", "Wavevectors q are in the reciprocal axes of the conventional cell."], "caution": "The crystal's structure or ground state is in some doubt; see the notes after the results.", "values": {"conductivity_W_per_m_K": 1.6, "conductivity_by_axis_W_per_m_K": {"a": 1.9, "b": 1.9, "c": 1.2}, "isotopically_pure_conductivity_W_per_m_K": 1.7, "conductivity_in_100_nm_grains_W_per_m_K": 1.2, "conductivity_by_axis_within_one_100_nm_grain_W_per_m_K": {"a": 1.4, "b": 1.4, "c": 0.89}, "frequency_below_which_heat_is_carried_in_100_nm_grains_cm-1": {"50%": 49, "90%": 149}, "percent_of_heat_by_the_lowest_three_branches_in_100_nm_grains": 61, "lattice_thermal_diffusivity_mm2_per_s": 1.1, "isochoric_heat_capacity_MJ_per_m3_K": 1.48, "heat_carriers": {"median_free_path_nm": 23, "median_speed_km_per_s": 2.3, "median_lifetime_ps": 10, "percent_of_heat_capacity_that_carries_half_the_heat": 0.75}, "frequency_below_which_heat_is_carried_cm-1": {"50%": 40, "90%": 122}, "percent_of_heat_by_frequency_cm-1": {"0 to 20": 14, "20 to 40": 36, "40 to 60": 20, "60 to 80": 6, "80 to 100": 5, "100 to 120": 9, "120 to 140": 3, "140 to 160": 2, "160 to 180": 2, "over 180": 4}, "percent_of_heat_by_branch": {"1": 18, "2": 23, "3": 31, "4": 2, "5": 2, "6": 2, "7 to 24": 22}, "modes_that_carry_the_most_heat": [{"branch": 3, "at": "q = (1/9, 0, 0)", "equivalent_wavevectors": 4, "frequency_cm-1": 26, "speed_km_per_s": 5.0, "lifetime_ps": 53, "percent_of_heat": 9.4}, {"branch": 3, "at": "q = (1/9, 0, 1/9)", "equivalent_wavevectors": 8, "frequency_cm-1": 31, "speed_km_per_s": 4.5, "lifetime_ps": 26, "percent_of_heat": 6.0}, {"branch": 3, "at": "q = (1/9, 1/9, 1/9)", "equivalent_wavevectors": 8, "frequency_cm-1": 41, "speed_km_per_s": 4.5, "lifetime_ps": 12, "percent_of_heat": 2.6}, {"branch": 2, "at": "q = (1/9, 1/9, 0)", "equivalent_wavevectors": 4, "frequency_cm-1": 19, "speed_km_per_s": 2.5, "lifetime_ps": 56, "percent_of_heat": 2.0}, {"branch": 1, "at": "q = (1/9, 0, 1/9)", "equivalent_wavevectors": 8, "frequency_cm-1": 16, "speed_km_per_s": 2.3, "lifetime_ps": 34, "percent_of_heat": 2.0}, {"branch": 3, "at": "q = (0, 0, 1/9)", "equivalent_wavevectors": 2, "frequency_cm-1": 17, "speed_km_per_s": 3.6, "lifetime_ps": 50, "percent_of_heat": 2.0}, {"branch": 2, "at": "q = (1/9, 0, 1/9)", "equivalent_wavevectors": 8, "frequency_cm-1": 18, "speed_km_per_s": 2.5, "lifetime_ps": 26, "percent_of_heat": 1.9}, {"branch": 2, "at": "q = (1/9, 1/9, 1/9)", "equivalent_wavevectors": 8, "frequency_cm-1": 21, "speed_km_per_s": 2.3, "lifetime_ps": 32, "percent_of_heat": 1.8}], "heat_capacity_weighted_anharmonic_linewidth_percent_of_frequency": 2.7, "cubic_forces_at_classical_thermal_displacements_percent_of_harmonic": 19, "four_phonon_percent_of_heat_carrying_phonons_scattering": 14, "tunnelling_percent_of_conductivity": 8}, "structure": {"cell": {"a": 7.202, "c": 7.881}, "sites": [["Ba", "4a", 0, 0, 0], ["Ge", "4b", 0, 0, 0.5], ["P", "8d", 0.3458, 0.25, 0.125]], "relaxed_in": "r²SCAN+rVV10", "starting_structure": "a calculated one from the Alexandria database"}, "ground_state": {"method": "r²SCAN+rVV10", "program": "dft", "energy_above_hull_meV_per_atom": 59, "magnetic_order": "none"}, "notes_on_the_results": {"notes": ["The conductivity would be 18% higher without four-phonon scattering, and unchanged in the relaxation-time approximation.", "Our own correction for the longest sound waves, which phono3py's mesh samples poorly, gives 12% of the conductivity.", "The grains' walls are taken to scatter every phonon. The conductivity in grains includes 0.13 W/(m K) of tunnelling, which was calculated again with the walls' scattering added to the modes' widths. The values by axis within one grain include tunnelling.", "Tunnelling isn't calculated again for the mean values without four-phonon scattering and with one isotope of each element, but is held at 0.13 W/(m K).", "By the fitted force constants, the lowest optical mode at Γ is 71 cm⁻¹, moving the atoms mostly along c, with 99% of its kinetic energy on Ba; and the lowest mode of the waves that double the cell, at the zone-boundary point q = (0, 0, 1), is 30 cm⁻¹, with 57% of its kinetic energy on Ba and 34% on P. Under 40 cm⁻¹ the fit can be off by tens of cm⁻¹, and can hide a weak instability. A mode can be low because its atoms are heavy, so these shares needn't show which atom is held most loosely.", "A separate calculation of its harmonic spectrum, by frozen waves, found no imaginary mode at its own wavevectors.", "The remaining notes are on the crystal's structure and ground state.", "At its size, the gap in r²SCAN+rVV10 is typically 20 to 40% too narrow, by our tests, and can be under half the real one."]}, "run_times": {"this_property": ["Drawing of randomly displaced supercells: 2 s on 4 vCPUs (AMD EPYC).", "r²SCAN+rVV10 single point, 110 runs: from 5 s (40 atoms, 2×2×2 k-mesh) to 26 s (24 atoms, 36 k-points) on 16 vCPUs, summing to 21 min.", "r²SCAN+rVV10 single point, 34 runs (24 atoms): from 16 s (9 k-points) to 28 s (12 k-points) on 4 vCPUs (Intel Xeon), summing to 12 min.", "r²SCAN DFPT permittivity and Born charges with their ground state (8 atoms, 5×5×5 k-mesh, further k-points of its own for the field's response): 41 s on 16 vCPUs (Intel Xeon).", "phono3py and FourPhonon, phonon Boltzmann transport with three-phonon scattering and randomly sampled four-phonon processes, after a fit of force constants to given forces (8 atoms, 1,458 three-phonon q-points): 3.8 min on 16 vCPUs (AMD EPYC).", "Together these used 7.6 vCPU-hours."]}}